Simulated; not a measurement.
{"formula": "CaMg6Ga6", "space_group": "Immm", "property": "orbital make-up of the electronic states", "method": {"name": "r²SCAN, with Löwdin's projections of the states", "program": "our DFT code", "known_error": "In our tests on 61 crystals, our DFT code and VASP agreed within 0.05 eV on a centre and 1 point on a share nine times in ten, but another choice of orbitals often changes a share by 10 to 60% of itself, and typically moves a centre by 0.1 eV, or by 0.3 for an early metal's d and 0.7 for a metal's p."}, "notes": ["Our DFT code projects the states on free atoms' orbitals, made orthogonal by Löwdin's method, and our own script averages over energy, so counts and shares are approximate.", "A shell's centre is the mean energy of the middle 80% of its filled states, over all its element's atoms, and its marks are the means around their 10% and 90% points. Its count includes its share of the bonds, so a formally empty shell has one too.", "Energies are from the Fermi level, and states are counted down to −17 eV. A shell may have gaps between its marks, so its centre is a mean and needn't be a level. Weight in a distant band can pull a mark far out, and the centre too.", "Densities of states are of both spins, and are converged to about 5%, except beside narrow peaks and in dips. Those at the Fermi level are averaged over about 0.1 eV, so beside a steep edge they take in its tail.", "The rest of the states lies in shells that aren't named, such as most elements' outer s, or in no orbital, as between the atoms. Most metals' empty p shells aren't projected on, so their neighbours' counts and shares take in part of that weight.", "The empty d shell of Ca is projected on for the shares, and not for the counts.", "The d shell of Ca is wide enough to take in part of the neighbours' states, so its weight at the Fermi level can be too high."], "structure": {"cell": {"a": 5.497, "b": 9.583, "c": 9.819}, "sites": [["Ca", "2a", 0, 0, 0], ["Mg", "4g", 0, 0.3485, 0], ["Mg", "4i", 0, 0, 0.3515], ["Mg", "4j", 0.5, 0, 0.2002], ["Ga", "4h", 0, 0.2774, 0.5], ["Ga", "8k", 0.25, 0.25, 0.25]], "relaxed_in": "r²SCAN", "starting_structure": "a calculated one from the Alexandria database"}, "values": {"filled_shells": {"Ga 4s": {"electrons_per_atom": 1.4, "centre_eV": -6.15, "lower_mark_eV": -9.6, "upper_mark_eV": -1.4}, "Ga 4p": {"electrons_per_atom": 2.8, "centre_eV": -3.29, "lower_mark_eV": -7.5, "upper_mark_eV": -0.7}}, "states_at_the_fermi_level_per_eV_per_atom": 0.29, "mean_states_per_eV_per_atom_in_ranges_from_the_fermi_level": {"−1.5 to 0 eV": 0.35, "−0.3 to 0 eV": 0.31, "0 to 0.3 eV": 0.3, "0 to 1.5 eV": 0.38}, "shares_at_the_fermi_level_percent": {"Ga 4p": 48, "Ga 4s": 15, "Ca 3d": 8, "the rest": 29}, "states_at_the_fermi_level_per_eV_per_atom_of_its_element": {"Ca 3d": 0.31, "Ga 4s": 0.091, "Ga 4p": 0.3}}, "ground_state": {"method": "r²SCAN", "program": "our DFT code", "energy_above_hull_meV_per_atom": 83, "magnetic_order": "none"}, "notes_on_the_results": {"notes": ["Within 1.5 eV of the Fermi level the density of states, per eV and atom and averaged over about 0.1 eV, is highest (0.44) at the upper end of that range. Within 1.5 eV of the Fermi level it is lowest (0.29) at the Fermi level."]}, "run_times": {"this_property": ["Our DFT code, r²SCAN single point with density of states, 2 runs (13 atoms, 8×8×8 k-mesh, 14×14×14 k-mesh for the density of states): 51 s each on 16 vCPUs (AMD EPYC).", "Of these, the runs added for the analysis of the shells (methods run: r²SCAN) used 14 vCPU-minutes.", "Of these, the runs added for the analysis of the Fermi level (methods run: r²SCAN) used 14 vCPU-minutes.", "A calculation may also rest on runs that weren't added for it."]}}